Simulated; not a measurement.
{"formula": "SrAuScS3", "space_group": "P2_1/m", "property": "Bader charges", "method": {"name": "r²SCAN, with Bader's analysis of the density", "program": "our DFT code", "known_error": "In our tests on over 100 crystals, our DFT code's and VASP's mean charges of an element differed by 0.01 e in the median, and by about 0.3 e at most, in perchlorates, where our DFT code's match a calculation with all the electrons."}, "notes": ["Sites are numbered by element in the order of the structure's list, and are given only where an element's atoms differ by 0.05 e or more.", "A Bader charge is not an oxidation state: in a salt it's usually smaller, and in an alloy it also counts how the atoms share the space.", "Our own script averages the atoms' charges, and gives any maximum of the density on a bond between two like atoms of a non-metal or metalloid to those atoms.", "Electrons between the atoms, as in an electride, count as an atom's unless the density has a maximum there.", "The values leave out spin–orbit coupling.", "The remaining notes are on the crystal's structure and ground state.", "The ground state's two gaps alone don't show whether spin–orbit coupling has inverted the bands."], "caution": "The crystal's structure or ground state is in some doubt; see the notes after the results.", "structure": {"cell": {"a": 7.937, "b": 3.82, "c": 9.042, "beta": 106.28}, "sites": [["Sr", "2e", 0.2051, 0.25, 0.2212], ["Au", "2e", 0.1205, 0.25, 0.536], ["Sc", "2e", 0.6764, 0.25, 0.1602], ["S", "2e", 0.1056, 0.25, 0.8586], ["S", "2e", 0.5562, 0.25, 0.8631], ["S", "2e", 0.6839, 0.25, 0.4508]], "relaxed_in": "r²SCAN", "starting_structure": "a calculated one from the Open Quantum Materials Database"}, "values": {"mean_charges_e": {"Sr": 1.54, "Au": -0.01, "Sc": 1.88, "S": -1.14}, "charges_of_unlike_sites_e": {"S1": -1.32, "S2": -1.34, "S3": -0.76}, "mean_basin_volumes_Å3": {"Sr": 18.5, "Au": 20.9, "Sc": 10.2, "S": 27.3}}, "ground_state": {"method": "r²SCAN", "program": "our DFT code", "energy_above_hull_meV_per_atom": 95, "magnetic_order": "none"}, "notes_on_the_results": {"notes": ["The remaining notes are on the crystal's structure and ground state.", "The crystal's relaxation moved far from the starting structure.", "The ground state's bands, in r²SCAN, touch or overlap only slightly, and that functional can close a real gap."]}, "run_times": {"this_property": ["Our DFT code, r²SCAN single point with Bader charges (12 atoms, 336 k-points): 14 s on 16 vCPUs (AMD EPYC)."]}}